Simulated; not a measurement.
{"formula": "LaYZr2O7", "space_group": "Imma", "property": "dielectric response", "method": {"name": "r²SCAN perturbation theory, at 0 K", "program": "dft"}, "notes": ["The indices and the reflectance, at normal incidence, hold well below the gap and above the vibrations, and the polarisability is by Clausius and Mossotti's relation. A single permittivity is a mean over directions, and the single index and the reflectance follow from the mean electronic permittivity. The principal indices are listed lowest first, and the birefringence is their spread.", "Tensors have x along a and y in the plane of a and b, and a Born tensor is that of the atom at its site's listed position, with a row for each direction of the field. An element's sites are numbered in the structure's order.", "The listed frequencies are harmonic, at Γ and transverse, with each degenerate set given once, and a negative one is imaginary. Stability away from Γ wasn't calculated.", "The remaining notes are on the crystal's structure and ground state.", "The gap in r²SCAN is typically 20 to 30% too narrow, by our tests."], "structure": {"cell": {"a": 7.535, "b": 7.528, "c": 10.673}, "sites": [["La", "4a", 0, 0, 0], ["Y", "4c", 0.25, 0.25, 0.25], ["Zr", "4b", 0, 0, 0.5], ["Zr", "4d", 0.25, 0.25, 0.75], ["O", "4e", 0, 0.25, 0.1372], ["O", "4e", 0, 0.25, 0.4155], ["O", "4e", 0, 0.25, 0.8347], ["O", "16j", 0.2088, 0.037, 0.627]], "relaxed_in": "r²SCAN", "starting_structure": "a guess, made by putting other elements into another crystal's structure, and relaxing or resizing it with learned potentials"}, "values": {"static_permittivity": null, "electronic_permittivity": 4.41, "ionic_permittivity": null, "refractive_index": 2.1, "principal_refractive_indices": [2.1, 2.1, 2.101], "birefringence": 0.001, "reflectance_below_the_gap": 0.126, "electronic_polarisability_Å3_per_formula_unit": 19.2, "static_permittivity_tensor": null, "electronic_permittivity_tensor": [[4.42, 0, 0], [0, 4.41, 0], [0, 0, 4.41]], "born_charges_e": [{"site": "La", "mean": 4.09, "tensor": [[4.04, 0, 0], [0, 4.07, 0.07], [0, 0.06, 4.17]]}, {"site": "Y", "mean": 3.96, "tensor": [[4.08, 0, 0.11], [0, 3.9, 0], [0.14, 0, 3.91]]}, {"site": "Zr1", "mean": 5.6, "tensor": [[5.92, 0, 0], [0, 5.33, -0.5], [0, -0.5, 5.54]]}, {"site": "Zr2", "mean": 5.62, "tensor": [[5.24, 0, -0.55], [0, 5.98, 0], [-0.52, 0, 5.64]]}, {"site": "O1", "mean": -2.71, "tensor": [[-2.72, 0, 0], [0, -2.69, 0], [0, 0, -2.72]]}, {"site": "O2", "mean": -2.75, "tensor": [[-1.87, 0, 0], [0, -4.01, 0], [0, 0, -2.36]]}, {"site": "O3", "mean": -2.79, "tensor": [[-3.88, 0, 0], [0, -1.96, 0], [0, 0, -2.53]]}, {"site": "O4", "mean": -2.76, "tensor": [[-2.7, -0.22, -0.67], [-0.23, -2.66, -0.73], [-0.66, -0.74, -2.91]]}], "infrared_active_frequencies_cm-1": [-72, -41, -12, 94, 97, 101, 111, 120, 131, 139, 151, 159, 169, 184, 194, 200, 212, 237, 258, 280, 300, 305, 317, 328, 334, 364, 372, 374, 387, 406, 499, 506, 509, 565, 581], "permittivity_that_each_adds": null, "other_optical_frequencies_cm-1": [-52, 97, 126, 141, 204, 232, 245, 288, 293, 299, 309, 320, 323, 382, 390, 394, 394, 492, 508, 515, 525, 564, 565, 570, 571, 755, 757, 763], "highest_polar_longitudinal_frequency_cm-1": 677}, "ground_state": {"method": "r²SCAN", "program": "dft", "energy_above_hull_meV_per_atom": 32, "magnetic_order": "none"}, "notes_on_the_results": {"notes": ["The static permittivity is too unsure to count as a result. A vibration at Γ is imaginary, at 72i cm⁻¹, so in r²SCAN the crystal would distort, unless zero-point motion or heat holds it. The ions' response holds only at a minimum. Moving the atoms along the vibration at 72i cm⁻¹ would lower the space group to Ima2. From the electrons and the real vibrations alone, the static permittivity would be 26.9 along a, 31.0 along b and 23.6 along c, with a mean of 27.2. That leaves out a polar vibration that came out imaginary or at zero, so a real crystal's value may be far higher for a field along that vibration's dipole.", "The lowest optical vibration's kinetic energy is 86% Y, and the highest one's 100% O.", "The structure's symmetry forbids piezoelectricity."], "on_the_method": {"known_error": "In our tests against measurements, in r²SCAN, electronic permittivities under 5, in transition metals' compounds, were typically 10% off (4 crystals)."}}, "run_times": {"this_property": ["r²SCAN DFPT Γ-point phonons, permittivity and Born charges with their ground state (22 atoms, 3×3×3 k-mesh, further k-points of its own for the field's response): 29 s on 16 vCPUs (AMD EPYC)."]}}